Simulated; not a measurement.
{"formula": "Ca2IrO4", "space_group": "Pbca", "property": "refractive index and optical absorption", "method": {"name": "r²SCAN by independent particles, moved to HSE06's gap, without excitons, local fields, phonons or spin–orbit coupling", "program": "The DFT code (and the DFT code for the ground state's spin–orbit coupling)", "known_error": "In our test on PbTe, whose gap spin–orbit coupling nearly closes, this method falsely made it a solar cell of 28% efficiency."}, "notes": ["Spin–orbit coupling, which is left out, may change the gap and this spectrum.", "The onsets share the error of HSE06's gap. In our one test on a magnet of a 4d or 5d metal HSE06's gap was about 2 eV wider than the measured one, and in 44 magnetic insulators of 3d metals it missed by 0.7 eV on average.", "The remaining notes are on the crystal's structure and ground state.", "With spin–orbit coupling a gap in r²SCAN is usually too narrow, so it needn't be nearer the real one than the gap without.", "The magnetic orders were compared without spin–orbit coupling, which is strong on Ir, and can change which is lowest.", "r²SCAN can choose the wrong magnetic order, or give one to a crystal that really has none."], "caution": "Some of these results are doubtful; see the notes after them.", "values": {"refractive_index_at_long_wavelengths": 3.25, "electronic_permittivity": 11.0, "refractive_index_at_589_nm": 1.21, "refractive_index_at_589_nm_by_polarisation": {"along a": 0.81, "along b": 1.09, "along c": 1.73}, "birefringence_at_long_wavelengths": 1.5, "birefringence_at_589_nm": 0.926, "abbe_number": null, "onset_of_direct_absorption_at_1_per_μm_eV": 1.45, "onset_above_band_gap_eV": 0.04, "onset_of_direct_absorption_at_10_per_μm_eV": 1.48, "direct_absorption_at_589_nm_per_μm": 48, "efficiency_of_an_ideal_solar_cell_0.5_μm_thick_by_direct_absorption_percent": 30.5}, "structure": {"cell": {"a": 5.211, "b": 5.573, "c": 12.148}, "sites": [["Ca", "8c", 0.0046, 0.0602, 0.3475], ["Ir", "4a", 0, 0, 0], ["O", "8c", 0.0561, 0.0211, 0.8338], ["O", "8c", 0.1811, 0.1923, 0.5272]], "relaxed_in": "r²SCAN", "starting_structure": "a calculated one from the Alexandria database"}, "ground_state": {"method": "r²SCAN", "program": "The DFT code, and the DFT code for spin–orbit coupling, in r²SCAN's locally collinear form", "energy_above_hull_meV_per_atom": 51, "magnetic_order": "antiferromagnetic"}, "notes_on_the_results": {"notes": ["Spin–orbit coupling takes much of r²SCAN's gap, so this spectrum, which lacks it, may be far from the real one.", "Every transition is moved up by 1.13 eV, which makes the least direct gap 1.45 eV, as in HSE06. The band gap in HSE06 is 1.41 eV, and without phonons nothing is absorbed between the two.", "The transition across r²SCAN's least direct gap is weak: its Kane energy 2|p|²/m is 0.10 eV, as a mean over polarisations (0.18 along a, 0.13 along b and 0.00 along c). Several states lie at each end, and the Kane energy is summed over those at one end. The first transition at that point whose mean Kane energy is 1 eV or more lies 2.24 eV higher. But absorption is strong just above that gap, so the transition across the least direct gap doesn't describe the edge.", "The polarisations' onsets lie close together: their spread, from where one reaches 1 per μm to where all do, is 0.04 eV.", "Up to 8 eV, the mean ε₂, smoothed, has peaks of 42 at 1.6 eV and 4.7 at 3.8 eV.", "Light of 589 nm lies above the direct gap, so the index there is the real part of a complex one, which we haven't tested and which can change fast with the wavelength. The mean index doesn't rise from 656 nm to 486, where it is 1.47 and 0.76, so it has no Abbe number.", "The mean indices, the absorption, its onsets and the efficiency are from n and k averaged over the three principal polarisations, whose permittivities are the eigenvalues of the complex tensor. The electronic permittivity is the mean of those eigenvalues in the static limit, and so needn't be the mean index squared. At 589 nm the three polarisations have indices of 0.81, 1.09 and 1.73, and coefficients 4πk/λ of 65, 68 and 12 per μm. Where the polarisations differ much, a real film or powder can be far from their mean, depending on its grains' size and orientation. For the first polarisation, ε₁ is negative, and a flat face would reflect 74% of the light, so the coefficient says how fast light dies away inside the crystal, and not how much of a beam is absorbed. For the second polarisation, ε₁ is negative, and a flat face would reflect 70% of the light, so the coefficient says how fast light dies away inside the crystal, and not how much of a beam is absorbed. Strong transitions at lower photon energies push at least one polarisation's ε₁ near or below zero there. Local fields and those transitions' lifetimes would move and weaken that resonance, so the values at this wavelength are only rough.", "Sunlight (AM1.5G) offers 32.6 mA/cm² above the band gap of 1.41 eV, of which a film 500 nm thick on a mirror, with no reflection at its front, absorbs 29.9. With only the radiative loss of a perfect absorber with that gap, a film's efficiency would be 30.5%. That is as uncertain as the absorption near the edge.", "The shift exceeds the gap that it corrects, so the strength of the absorption near the edge is uncertain. Where that absorption is strong, the index is uncertain too, even at long wavelengths. In a magnet one shift for all transitions is crude, and those within an ion's own shell, which colour many such crystals, are missing. Its magnetic order, with its orbitals, has less symmetry than the given structure, and so adds to any difference between polarisations. Domains, or warmth, would average that part out. If p, d or f levels of Ir form a band edge, spin–orbit coupling mixes them, which can brighten a weak or forbidden transition, though not one that parity forbids.", "HSE06 can hold up moments and open a false gap in a compound of a 4d or 5d metal that is really a metal, as many ruthenates and molybdates are.", "The remaining notes are on the crystal's structure and ground state.", "Another structure of this formula, one from OQMD in space group Cmmm, lies 14 meV per atom below the crystal.", "Another structure of this formula, one from the Materials Project in space group P-62m, lies 7 meV per atom below the crystal.", "Without a U, the gap in r²SCAN of a compound with moments on an open d shell can be several times too narrow.", "Spin–orbit coupling takes the ground state's largest spin moment from 0.37 to 0.14 μB.", "The two runs' gaps are none with the coupling and 0.30 eV without it, where one under 0.05 eV counts as none. The run with the coupling was started afresh, and also from larger moments. They ended up to 0.1 meV per atom apart, and the lowest is given, though there may be lower states. With the coupling, single spins ended up to 58° from their starting order and axis, so its changes include that.", "With spin–orbit coupling, Ir's spin density can point many ways within each atom, and r²SCAN has no unique form for that. The run with it takes the locally collinear form, which follows the spin's direction at each point. The gap and Ir's spin can depend strongly on that choice, and on the code. The projected form, which is the DFT code's default and takes only the spin along one axis, tends to give narrower gaps, and the multicollinear form wider ones. None is known to be the most accurate."]}, "run_times": {"this_property": ["HSE06 single point with band energies (56 atoms, 12 k-points, bands at 6 k-points, spin-polarised): 4.7 min on 32 vCPUs (AMD EPYC).", "r²SCAN single point with independent-particle optics, 2 runs (56 atoms, 120 k-points, spin-polarised): 8.2 min (1 k-point for the optics, 183 empty bands) and 4.1 h (276 empty bands) on 16 vCPUs (AMD EPYC).", "Together these used 70 vCPU-hours."]}}